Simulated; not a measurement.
{"formula": "EuPt4B", "space_group": "P6/mmm", "property": "magnetic ordering temperature, exchange couplings and magnons", "method": {"name": "r²SCAN+U (U = 5.4 eV on Eu) linear response, with a classical Monte Carlo", "program": "The DFT code and UppASD 6.0.2"}, "notes": ["These values belong to the calculated collinear order, which may well not be the real one, and another order would have others.", "The spins are turned slightly, with all the electrons free to relax, and the energy is mapped on E = −Σ J e·e over pairs of unit vectors, so a positive J favours parallel spins.", "The Curie–Weiss temperature is much rougher than an ordering temperature, and can have the wrong sign where couplings compete.", "A coupling's neighbours are the number of such pairs that an atom of its first site has, on average.", "An element's sites are numbered as they come in the structure.", "The values leave out spin–orbit coupling.", "The remaining notes are on the crystal's structure and ground state.", "r²SCAN puts Eu's filled 4f levels too high, which narrows the gap of a compound of divalent Eu or closes it, and its volume can be 5% too small. It also binds trivalent Eu too weakly, by about 0.6 eV for each Eu atom beyond its usual error, in our test against measurement.", "r²SCAN can choose the wrong magnetic order in a metal."], "caution": "Some of these results are doubtful; see the notes after them.", "values": {"curie_temperature_K": 31, "mean_field_temperature_K": 40, "curie_weiss_temperature_K": 36, "model_keeps_the_order": true, "magnon_bandwidth_meV": 4.6, "mean_spins_with_what_they_induce_μB": {"Eu1": 6.96, "Eu2": 7.01}, "chief_couplings": [{"pair": "Eu1–Eu2", "distance_Å": 3.79, "neighbours": 2, "J_meV": 1.63}, {"pair": "Eu1–Eu2", "distance_Å": 6.67, "neighbours": 12, "J_meV": 0.36}, {"pair": "Eu1–Eu1", "distance_Å": 5.49, "neighbours": 6, "J_meV": -0.05}, {"pair": "Eu1–Eu1", "distance_Å": 9.51, "neighbours": 6, "J_meV": -0.17}, {"pair": "Eu1–Eu1", "distance_Å": 10.98, "neighbours": 6, "J_meV": -0.21}, {"pair": "Eu2–Eu2", "distance_Å": 5.49, "neighbours": 6, "J_meV": 0.83}]}, "structure": {"cell": {"a": 5.49, "c": 7.579}, "sites": [["Eu", "1a", 0, 0, 0], ["Eu", "1b", 0, 0, 0.5], ["Pt", "2c", "1/3", "2/3", 0], ["Pt", "6i", 0.5, 0, 0.301], ["B", "2d", "1/3", "2/3", 0.5]], "relaxed_in": "r²SCAN", "starting_structure": "a measured one from the Crystallography Open Database"}, "ground_state": {"method": "r²SCAN", "program": "dft", "energy_above_hull_meV_per_atom": 0, "magnetic_order": "ferromagnetic", "kind_of_order_is_decided_in_this_method": false}, "notes_on_the_results": {"notes": ["Europium's couplings are weak, so they can be sensitive to the PAW data, to the U, and to the orbitals on which that acts, which here are orthogonalised pseudo-atomic ones.", "In this calculation it is a metal.", "All of one atom's couplings add up to: Eu1 +5.19, Eu2 +13.3 meV. The model fades them out between 12 and 24 Å, and each sum is of the faded ones, though the chief couplings are given whole.", "In the model this order is stable against every small turn, so no spiral, canting or other order lies lower.", "The magnons are from linear spin-wave theory without anisotropy, and the stiffness D of ħω = Dq² is 9.8 meV Å², the geometric mean of three principal values that run from 6.4 to 23. That is an exchange stiffness A of 0.28 pJ/m. But the long waves depend too much on distant couplings for that to be given as a value. The higher magnons would be broadened by the electrons' spin flips.", "The response is on a k-mesh of 567 points, with a smearing of 0.1 eV.", "A metal's distant couplings converge slowly. In our test on 142 metals of up to 16 atoms, by the force theorem, a k-mesh 1.5 times as fine, with the couplings faded out by 36 Å, changed the mean-field temperature by a median 1%. It changed those stiffnesses and magnon speeds that we would give as values by a median 3%, and one in ten by over 14%, and it reversed the order's stability against small turns in 9 of the metals.", "The remaining notes are on the crystal's structure and ground state.", "The magnetic order is undecided, since the lowest states are too close to rank with confidence."]}, "run_times": {"this_property": ["r²SCAN+U single point (12 atoms, 100 k-points, spin-polarised, light settings): 11 s on 4 vCPUs (AMD EPYC).", "r²SCAN+U single point with exchange couplings (12 atoms, 567 k-points, spin-polarised): 16 min on 8 vCPUs (Intel Xeon).", "UppASD, classical Heisenberg Monte Carlo temperature scan with the model's ground state and spin waves (2 spins and 576 couplings per cell, supercells of some thousands of spins): 4.5 min on 2 vCPUs (AMD EPYC).", "Together these used 2.3 vCPU-hours."]}}